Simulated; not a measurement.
{"formula": "Mg6IrAg5", "space_group": "Immm", "property": "plasma frequency and Fermi velocity", "method": {"name": "r²SCAN", "program": "The DFT code and BoltzTraP2 26.3.1", "known_error": "In our tests on 28 metals, its plasma frequencies missed the measured ones by 13% in the median and were mostly too high, most of all in the magnets Fe and FeSn, at 1.7 and 2.6 times the measured."}, "notes": ["BoltzTraP2 interpolated the bands from 1178 irreducible k-points. The sums over the Fermi surface are at 300 K, without spin–orbit coupling. The plasma frequency is Drude's, unscreened. All electrons are taken to have one mean free path λ, which isn't calculated. Correlations that make electrons heavier are left out."], "values": {"plasma_frequency_eV": 5.76, "rms_fermi_velocity_1e5_m_per_s": 8.23, "resistivity_times_mean_free_path_1e-16_ohm_m2": 12.9, "lowest_plasma_frequency_eV": 5.3, "highest_plasma_frequency_eV": 6.04, "resistivity_times_mean_free_path_along_best_axis_1e-16_ohm_m2": 11.7, "resistivity_times_mean_free_path_along_worst_axis_1e-16_ohm_m2": 15.2}, "structure": {"cell": {"a": 4.624, "b": 6.481, "c": 13.923}, "sites": [["Mg", "4g", 0, 0.2322, 0], ["Mg", "8l", 0, 0.2582, 0.3408], ["Ir", "2b", 0, 0.5, 0.5], ["Ag", "2c", 0.5, 0.5, 0], ["Ag", "4i", 0, 0, 0.1726], ["Ag", "4j", 0.5, 0, 0.3309]], "relaxed_in": "r²SCAN", "starting_structure": "a calculated one from the Alexandria database"}, "ground_state": {"method": "r²SCAN", "program": "dft", "energy_above_hull_meV_per_atom": 5, "magnetic_order": "none"}, "notes_on_the_results": {"notes": ["The plasma frequency is 6.04 eV along b, 5.93 along a and 5.30 along c, with a root mean square of 5.76. On their own k-mesh, these sums have 0.33 states per eV and atom at the Fermi level.", "The resistivity times λ is 11.7 × 10⁻¹⁶ Ω m² along b, 12.4 along a and 15.2 along c, with a harmonic mean of 12.9."]}, "run_times": {"this_property": ["r²SCAN single point with band energies, 7 runs (12 atoms, 240 k-points): from 9 s (bands at 66 k-points) to 37 s (bands at 1,178 k-points) on 16 vCPUs (AMD EPYC), summing to 2.3 min.", "BoltzTraP2, band interpolation and Boltzmann transport, 4 runs (12 atoms, 6 bands): from 9 s (66 irreducible k-points) to 18 s (1,178 irreducible k-points) on 4 vCPUs (AMD EPYC), summing to 49 s.", "Together these used 40 vCPU-minutes."]}}